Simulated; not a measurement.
{"formula": "RbAcMo2O8", "space_group": "P4/nnc", "property": "relaxed structure and formation energy", "method": {"name": "r²SCAN", "program": "our DFT code", "known_error": "On oxides and halides in our tests, it missed measured formation enthalpies by 0.07 eV per atom and volumes by 1% on average."}, "notes": ["A learned potential took the relaxation's first steps, and DFT finished it. No distortion of lower symmetry was looked for, except any that an order of spins or orbitals brings, so the crystal may be unstable against one.", "The values with spin–orbit coupling rest on a further run, with no atom moved. All the others leave it out.", "The hull is built from a list of measured and predicted phases of these elements, in the same method. Most of those were relaxed by a learned potential and then loosely by DFT, which in a few left the potential's cell as it was.", "In our tests the cohesive energies of 22 transition metals missed by 0.4 eV per atom on average, and a compound carries its elements' errors in proportion.", "The formation energy is relative to bcc Rb, fcc Ac, bcc Mo and O₂ molecules.", "Actinium has no stable isotope, so this crystal is radioactive.", "In a wide-gap oxide of Ti, V, Nb, Ta, Mo or W, the gap in r²SCAN is typically 0 to 15% below the measured edge of absorption, by our tests."], "values": {"formation_energy_eV_per_atom": -2.648, "energy_above_hull_meV_per_atom": 0, "cohesive_energy_eV_per_atom": 5.84, "band_gap_eV": 4.34, "gap_is_direct": true, "least_direct_gap_eV": 4.34, "density_g_per_cm3": 5.1, "volume_Å3_per_atom": 17.17, "magnetic_order": "none", "formation_energy_with_spin_orbit_eV_per_atom": -2.646, "band_gap_with_spin_orbit_eV": 4.34, "least_direct_gap_with_spin_orbit_eV": 4.34, "dimensions_of_bonding": 3, "is_polar": false, "nearest_neighbours_Å": {"Mo–O": 1.77, "Ac–O": 2.59, "Rb–O": 3.08}, "neighbours": {"Rb": "8 O at 3.08 Å", "Ac": "8 O at 2.59 Å [AcO₈ square antiprism]", "Mo": "4 O at 1.77 Å [MoO₄ tetrahedron]", "O": "1 Mo at 1.77 Å, 1 Ac at 2.59 Å and 1 Rb at 3.08 Å"}, "lowest_mixture_of_other_formulas": [{"formula": "Ac2Mo3O12", "space_group": "C2/c", "share_of_atoms": 0.708, "formation_energy_eV_per_atom": -2.756, "structure_is_by_analogy": true}, {"formula": "Rb2MoO4", "space_group": "C2/m", "share_of_atoms": 0.292, "formation_energy_eV_per_atom": -2.275, "structure_is_from": "the Materials Project"}], "energy_above_that_mixture_meV_per_atom": -33}, "structure": {"origin_choice": 2, "cell": {"a": 6.457, "c": 9.887}, "sites": [["Rb", "2a", 0.25, 0.25, 0.25], ["Ac", "2b", 0.25, 0.25, 0.75], ["Mo", "4d", 0.25, 0.75, 0], ["O", "16k", 0.0652, 0.6314, 0.1073]], "relaxed_in": "r²SCAN", "before_relaxation": {"source": "a guess, made by putting other elements into another crystal's structure, and relaxing or resizing it with learned potentials", "space_group": "P4/nnc", "origin_choice": 2, "cell": {"a": 6.45, "c": 9.74}, "sites": [["Rb", "2a", 0.25, 0.25, 0.25], ["Ac", "2b", 0.25, 0.25, 0.75], ["Mo", "4d", 0.25, 0.75, 0], ["O", "16k", 0.0647, 0.6317, 0.109]]}}, "notes_on_the_results": {"notes": ["Through its 8 O, Ac shares corners with 8 Mo. Through its 4 O, Mo shares corners with 4 Ac. That count leaves out Rb.", "An estimate puts this formula's other structure higher. It rests on a stored DFT result in VASP's r²SCAN, shifted by a fit to the scale of our DFT code's r²SCAN. Only the shift depends on a structure that a learned potential relaxed. The nearest is in space group C2/c, and is estimated to lie about 20 meV per atom higher.", "The relaxed crystal is itself among the listed phases, one built by analogy with a form of RbLaMo₂O₈.", "No moments survive from a start with parallel spins.", "The band gap is direct, at Γ."]}, "run_times": {"relaxation_and_ground_state": ["The learned potential PET-MAD, first guess at the structure, which DFT may not use (24 atoms): 11 s on 4 vCPUs (AMD EPYC).", "Our DFT code, r²SCAN single point, 3 runs (24 atoms): from 11 s (18 k-points) to 48 s (36 k-points, spin-polarised) on 4 vCPUs (Intel Xeon), summing to 1.7 min.", "Our DFT code, r²SCAN relaxation (24 atoms, 36 k-points, 7 steps): 41 s on 16 vCPUs (Intel Xeon).", "Our DFT code, r²SCAN single point with band energies (24 atoms, 36 k-points, bands at 42 k-points): 22 s on 16 vCPUs (Intel Xeon).", "Our DFT code, r²SCAN single point with band energies (24 atoms, 36 k-points, bands at 6 k-points): 31 s on 4 vCPUs (Intel Xeon).", "Our DFT code, r²SCAN+SOC single point with band energies (24 atoms, 18 k-points, bands at 10 k-points): 2.0 min on 16 vCPUs (Intel Xeon).", "Together these used 58 vCPU-minutes."]}}